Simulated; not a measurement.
{"title": "Selective deposition: binding and first reactions of SiMe₂(NMe₂)₂ [bis(dimethylamino)dimethylsilane] on bare Mo(110)", "notation": "A star marks what is bound to the surface. Me is methyl and NMe₂ is dimethylamido.", "series": [{"series": "Selective deposition: SiMe₂(NMe₂)₂ [bis(dimethylamino)dimethylsilane] on each surface", "what_changes": "the surface"}, {"series": "Selective deposition: each inhibitor on bare Mo(110)", "what_changes": "the inhibitor"}], "method": {"slab": "The slab was cut from the bulk crystal, with 4 atomic layers. The lowest 2 are held at the bulk's places. For this record DFT relaxed all but the 32 held atoms of the slab's 64 (Mo₆₄), in a periodic cell of 10.89 by 10.89 Å at 109° (1.12 nm²) that is 27.5 Å high.", "dft": "Plane-wave PAW DFT, with a cutoff of 510 eV (around which the plane waves fade out), a 3×3 mesh of k-points centred on Γ, Gaussian smearing of 0.2 eV and a dipole correction. Each gas is one molecule in a box, at the same cutoff. Structures were converged on r²SCAN+rVV10's own forces, to 0.03 eV/Å unless a doubt says otherwise, by our optimiser, in which a learned potential only chooses the next point. Each energy is then a single point with a search for lower electronic states, magnetic ones included. The values in optB88-vdW, rev-vdW-DF2 and RPBE are such single points on r²SCAN+rVV10's structures, and not those methods' own minima or saddles. RPBE has no dispersion term, so can put a state that dispersion binds, as it does a large adsorbed molecule, far too high.", "search_for_poses": "Poses of the whole molecule were proposed by the learned potential PET-MAD-S 1.6.0 and another learned potential, from 240 starts and by brief heating. DFT relaxed 6 of the lowest. The bound state is the lowest that stayed whole, of those and of the reactions' own starts, and a lower one may exist.", "search_for_reactions": "The sorts of reaction were chosen by rule, from the molecule's groups and the face's sites. Each was searched with the potential PET-MAD (PET-MAD-S 1.6, learned from r²SCAN without spin), with D3(BJ) added, from many docked starts at a few sites of each kind and from the lowest poses, by climbing from half-made bonds and by driving them. DFT followed the likeliest paths of the likeliest sorts, going by their tops and by how firmly their products are held. A product is its own path's, and a lower one may lie at another site. A saddle has a negative curvature in DFT, and was followed down on both sides. No barrier was searched for between the gas, the bound state and a path's own start. A lower path, or another reaction altogether, may exist.", "warnings": "The optimiser's points go through the program's interface for dynamics, which can warn of a trajectory's energy whenever the search jumps to an unrelated structure. A real change of electronic state at a given structure shows against its single point, and is then listed as a doubt.", "states": "All of these are r²SCAN+rVV10's, unless a key names another method. An atom's number is its place in the cell, and a bonded neighbour is any atom within about 1.3 times the sum of the covalent radii, which at a saddle can be a mere contact. Energies count from the surface before the step, with any arriving gas far away. An imaginary wavenumber is from DFT's curvature along a direction that the optimiser's model gave, so its size is a lower limit. Where a molecule has no bound empty level, its LUMO is a state of its box. A d band's centre is taken from 10 eV below the Fermi level to 5 eV above. The dipole is the whole cell's, and is positive where its positive end is on top. Lists of vibrations hold the other atoms still, and so can give a smaller imaginary one. Positions are those of the molecule and the atoms that hold it, with the vacuum along +z."}, "known_errors": ["This method's transition states missed our check against measurements: r²SCAN+rVV10 put 18 of 19, mostly of small molecules on silicon and metals, lower against the gas than experiments do, and was off by 0.38 eV on average (76% of their mean size, or 3.7 decades in a rate at 250 °C), and rev-vdW-DF2 by 0.30 eV (59%). A second check judged r²SCAN+rVV10's mean errors by pass marks that we fixed beforehand. Its measurements are mostly of small molecules, and its desorptions mostly of weakly bound ones, near 200 K. The 55 free-energy barriers to desorption from metals were 22% off, mostly too high, which passes, but is no better than guessing one value for all (rev-vdW-DF2 was 30% off, mostly too low, and misses). Without Au and Ag r²SCAN+rVV10's error is 32%, which would miss. The 31 on bare oxides and graphite were 18% off, which passes (rev-vdW-DF2 was 29% off, and misses). The 20 prefactors of desorption were 1.5 decades off, mostly too high, which only just passes, but is no better than guessing one value for all. The 16 free-energy barriers to a first reaction on metals were 26% off, mostly too low, which misses (rev-vdW-DF2 was 26% off, mostly too low, and misses). The 14 free-energy barriers to a layer's decomposition on metals were 51% off, mostly too high, which misses, and is no better than guessing one value for all (rev-vdW-DF2 was 50% off, and misses). The worst was four times too high, in a perfect layer that left its fragments no free site, and 3 more layers gave no value. The 10 chances that a precursor reacts at a collision were 4.2 decades off, too high in 8, which misses, and is no better than guessing one value for all (rev-vdW-DF2 was 4.0 decades off, too high in 8, and misses). About half of those references are our estimates from the dose that saturates a face, whereas the calculation is for its best site. The 12 chances that H₂ or CH₄ reacts at a collision with a metal were 1.6 decades off, too high in 12, which passes (rev-vdW-DF2 was 1.0 decades off, too high in 10, and passes). The 43 full layers' densities were 27% off, which misses. On metals the outcome was right for 42 of 43 molecules that react on heating, and 18 of 27 that leave whole, which misses. Another 5 of its slowest cases hadn't ended. No rate was checked for a precursor of Mo, Ru or Hf, on a native oxide, or for any precursor on a layer.", "In r²SCAN+rVV10, 39 bound states moved by 0.02 eV on average (1% of the binding), and by 0.2 eV at most. The tops of 34 fastest reactions moved by 0.11 eV (11% of the barrier): four were lower by 0.1 to 0.5 eV, and three were higher, the worst by 0.8 and 1.2 eV. Once a slower reaction's top fell by 0.5 eV, which made it the fastest. Both searches share their potentials and their rules for sites, so they can miss the same path.", "Outside the rates, energies are electronic ones, extrapolated to no smearing, with no zero-point, thermal or entropy terms and no spin–orbit coupling. They hold for this slab and coverage, and the slab's size wasn't varied for this case.", "The face is one ideal slab, without steps, defects or impurities other than any that its description names, and it carries one such molecule in each cell.", "These are calculated steps on ideal slabs, and no forecast of whether or where a film grows, even where the methods agree. A rule that we built on such steps called 22 of 50 published cases of selective deposition rightly (44%), where always saying “no selectivity” gets 25."], "doubts": ["Some of these results are doubtful; see the notes after them."], "binding": {"value": {"quantity": "adsorption energy, which is negative where it binds. With its sign turned it's the barrier to desorption, if none lies in the way of adsorption", "eV": {"r²SCAN+rVV10": -1.84, "optB88-vdW": -1.46, "rev-vdW-DF2": -1.55, "RPBE": 0.84}, "agreement": "The slab's 3 methods with dispersion agree on the sign, and span 0.38 eV, or 21% of r²SCAN+rVV10's value. RPBE, without dispersion, has the opposite sign to r²SCAN+rVV10."}, "relaxed_poses_above_the_lowest_in_r²SCAN+rVV10_eV": "0.00, 0.00, 0.00, 0.01, 0.04, 0.43. These are the relaxations' own energies, before any search for a lower magnetic state.", "held_by": "2 bonds between its N and the face's Mo, 2 bonds between its Si and the face's Mo and 2 bonds between its C and the face's Mo", "shortest_distances_Å": {"its N to the face's Mo": 2.25, "its Si to the face's Mo": 2.76, "its C to the face's Mo": 2.63}, "its_most_stretched_bond": "Si–N, by 16%", "states": {"the surface alone": {"bonded_neighbours_Å": {"Mo49": "10 Mo at 2.65 to 3.15", "Mo52": "10 Mo at 2.65 to 3.14"}, "bader_charges_e": {"Mo49": -0.07, "Mo52": -0.07}, "work_function_eV": 4.74, "d_band_centres_from_the_fermi_level_eV": {"Mo49": -0.34, "Mo52": -0.34}, "dipole_e_Å": 0.08}, "the free molecule": {"bonded_neighbours_Å": {"Si65": "N75 1.72, N84 1.72, C66 1.87, C70 1.87", "N75": "C76 1.45, C74 1.45, Si65 1.72", "N84": "C83 1.45, C85 1.45, Si65 1.72"}, "bader_charges_e": {"Si65": 3.08, "N75": -1.53, "N84": -1.53}, "homo_lumo_gap_eV": {"r²SCAN+rVV10": 4.71}}, "the bound molecule": {"bonded_neighbours_Å": {"Mo49": "N75 2.25, 10 Mo at 2.60 to 3.23, Si65 2.76", "Mo52": "N84 2.25, 10 Mo at 2.60 to 3.23, Si65 2.76", "Si65": "C70 1.90, C66 1.90, N75 1.99, N84 2.00, Mo49 2.76, Mo52 2.76", "N75": "C74 1.45, C76 1.46, Si65 1.99, Mo49 2.25", "N84": "C85 1.45, C83 1.46, Si65 2.00, Mo52 2.25"}, "bader_charges_e": {"Mo49": 0.25, "Mo52": 0.25, "Si65": 2.22, "N75": -1.35, "N84": -1.35, "sum over the atoms from the gas": -0.75}, "work_function_eV": 3.5, "dipole_e_Å": 0.83}}, "vibrations": {"method": "r²SCAN+rVV10, harmonic, with imaginary wavenumbers written as negative", "moving_atoms": "C6H18N2Si", "zero_point_energy_less_the_reactants_eV": -0.04, "wavenumbers_per_cm": [3107, 3107, 3102, 3099, 3095, 3091, 3015, 3012, 3009, 3002, 2958, 2952, 2948, 2935, 2743, 2730, 2569, 2539, 1530, 1518, 1495, 1492, 1471, 1466, 1456, 1455, 1440, 1439, 1420, 1416, 1408, 1404, 1367, 1364, 1273, 1265, 1216, 1214, 1146, 1145, 1122, 1120, 1068, 1067, 1031, 1029, 919, 915, 826, 814, 781, 742, 661, 636, 489, 486, 456, 420, 400, 393, 377, 367, 349, 335, 329, 308, 294, 267, 251, 246, 238, 215, 203, 202, 184, 178, 142, 97, 89, 76, 41]}, "positions_Å": "Mo49 3.64 5.07 12.79; Mo52 4.53 2.63 12.78; Mo56 7.30 2.56 12.59; Mo61 0.87 5.14 12.59; Si65 4.07 3.84 15.22; C66 2.85 2.95 16.38; H67 3.41 2.29 17.04; H68 2.35 3.68 17.02; H69 2.08 2.35 15.89; C70 5.25 4.70 16.43; H71 4.67 5.33 17.10; H72 6.03 5.32 15.98; H73 5.74 3.95 17.06; C74 1.51 5.26 15.14; N75 2.93 5.44 14.89; C76 3.31 6.74 15.44; H77 1.18 4.25 14.84; H78 1.23 5.40 16.19; H79 0.91 6.04 14.59; H80 2.75 7.56 14.93; H81 4.38 6.93 15.33; H82 3.04 6.82 16.51; C83 4.86 0.94 15.42; N84 5.23 2.25 14.89; C85 6.64 2.45 15.14; H86 3.80 0.74 15.30; H87 5.13 0.86 16.49; H88 5.44 0.13 14.91; H89 6.95 3.47 14.88; H90 7.26 1.69 14.58; H91 6.92 2.28 16.18"}, "reactions": [{"sort": "scission of one of its C–H bonds", "equation": "SiMe₂(NMe₂)₂ → C₆H₁₇N₂Si* + H*, by C–H scission", "reacting_bonds": {"where_the_path's_search_began": "at a C bonded to three H and one Si, over one Mo atom", "bonds_to_break": ["C66–H69"], "pairs_that_the_search_drew_together": ["H69–Mo49", "C66–Mo49"]}, "outcome": "One saddle was found on the path. The product has a lower form, which a learned potential found and DFT relaxed, and the way to it wasn't calculated. The reaction energy is that form's.", "values": [{"quantity": "barrier, from the bound molecule to the highest saddle", "eV": {"r²SCAN+rVV10": 0.31, "optB88-vdW": 0.23, "rev-vdW-DF2": 0.27, "RPBE": 0.22}, "agreement": "The slab's 3 methods with dispersion span 0.08 eV, or 26% of r²SCAN+rVV10's value."}, {"quantity": "energy of the highest saddle, from the reactants apart", "eV": {"r²SCAN+rVV10": -1.53, "optB88-vdW": -1.23, "rev-vdW-DF2": -1.28, "RPBE": 1.06}, "agreement": "The slab's 3 methods with dispersion agree on the sign, and span 0.30 eV, or 20% of r²SCAN+rVV10's value. RPBE, without dispersion, has the opposite sign to r²SCAN+rVV10."}, {"quantity": "reaction energy with all the products on the surface, from the reactants apart", "eV": {"r²SCAN+rVV10": -2.79, "optB88-vdW": -2.37, "rev-vdW-DF2": -2.43, "RPBE": 0.0}, "agreement": "The slab's 3 methods with dispersion agree on the sign, and span 0.42 eV, or 15% of r²SCAN+rVV10's value."}], "states": [{"state": "the path's start", "is": "a minimum", "energy_eV": -1.78, "lengths_Å": {"C66–H69": 1.11, "H69–Mo49": 2.29, "C66–Mo49": 3.11}, "bonded_neighbours_Å": {"Mo49": "10 Mo at 2.64 to 3.16", "C66": "H68 1.09, H67 1.09, H69 1.11, Si65 1.86", "H69": "C66 1.11"}, "bader_charges_e": {"Mo49": -0.04, "C66": -0.81, "H69": -0.01, "sum over the atoms from the gas": -0.15}, "work_function_eV": 2.99, "dipole_e_Å": 1.15, "other_bonds_since_the_reactants": "Mo50–N84 and Mo61–N75 formed"}, {"state": "the saddle", "is": "a saddle", "energy_eV": -1.53, "lengths_Å": {"C66–H69": 1.44, "H69–Mo49": 1.85, "C66–Mo49": 2.43}, "imaginary_wavenumber_per_cm": 982, "bonded_neighbours_Å": {"Mo49": "H69 1.85, C66 2.43, 10 Mo at 2.70 to 3.17, Si65 3.16", "C66": "H68 1.09, H67 1.09, Si65 1.84, Mo49 2.43", "H69": "Mo49 1.85"}, "bader_charges_e": {"Mo49": 0.18, "C66": -1.02, "H69": -0.17, "sum over the atoms from the gas": -0.52}, "work_function_eV": 3.11, "dipole_e_Å": 1.07, "other_bonds_since_the_reactants": "Mo49–Si65, Mo50–N84 and Mo61–N75 formed"}, {"state": "the path's end", "is": "a minimum", "energy_eV": -2.68, "lengths_Å": {"C66–H69": 2.67, "H69–Mo49": 3.21, "C66–Mo49": 2.23}, "bonded_neighbours_Å": {"Mo49": "C66 2.23, 10 Mo at 2.67 to 3.17, Si65 3.12", "C66": "H68 1.10, H67 1.10, Si65 1.84, Mo49 2.23", "H69": "Mo56 1.86, Mo53 2.07, Mo52 2.08"}, "bader_charges_e": {"Mo49": 0.25, "C66": -1.19, "H69": -0.5, "sum over the atoms from the gas": -1.07}, "work_function_eV": 3.19, "dipole_e_Å": 1.02, "other_bonds_since_the_reactants": "Mo49–Si65, Mo50–N84, Mo52–H69, Mo53–H69, Mo56–H69 and Mo61–N75 formed"}, {"state": "the settled product", "bonded_neighbours_Å": {"Mo49": "C66 2.22, 10 Mo at 2.59 to 3.18, Si65 2.97", "C66": "H68 1.11, H67 1.11, Si65 1.88, Mo49 2.22", "H69": "Mo51 1.93, Mo52 2.02, Mo63 2.06"}, "bader_charges_e": {"Mo49": 0.18, "C66": -1.21, "H69": -0.51}, "work_function_eV": 3.08, "dipole_e_Å": 1.08}], "vibrations_at_its_top": {"method": "r²SCAN+rVV10, harmonic, with imaginary wavenumbers written as negative", "moving_atoms": "C6H18N2Si", "zero_point_energy_less_the_reactants_eV": -0.11, "wavenumbers_per_cm": [3114, 3101, 3100, 3096, 3068, 3049, 3049, 3026, 3022, 3020, 3017, 3007, 3005, 2961, 2958, 2937, 2934, 1559, 1488, 1485, 1482, 1479, 1471, 1459, 1457, 1447, 1444, 1439, 1437, 1428, 1401, 1397, 1377, 1271, 1222, 1220, 1161, 1158, 1104, 1097, 1095, 1093, 1046, 1014, 1010, 999, 896, 894, 788, 787, 707, 703, 675, 650, 586, 475, 462, 445, 439, 401, 391, 351, 348, 326, 312, 308, 285, 252, 249, 244, 235, 208, 197, 177, 143, 134, 96, 76, 67, 39, -982]}, "positions_Å": {"the saddle": "Mo49 3.61 5.15 12.65; Mo50 2.71 7.71 12.73; Mo61 0.90 5.15 12.73; Si65 2.56 5.89 15.54; C66 4.00 4.86 15.03; H67 4.90 5.30 15.48; H68 3.89 3.87 15.47; H69 4.73 4.36 13.89; C70 2.50 5.94 17.43; H71 2.42 4.92 17.83; H72 1.68 6.52 17.84; H73 3.43 6.35 17.82; C74 -0.20 5.66 15.71; N75 1.01 5.08 15.07; C76 1.07 3.66 15.52; H77 -0.14 5.58 16.80; H78 -0.33 6.70 15.42; H79 -1.08 5.11 15.36; H80 1.20 3.59 16.61; H81 1.90 3.13 15.04; H82 0.13 3.17 15.25; C83 4.18 8.03 15.51; N84 2.82 7.62 15.07; C85 1.88 8.58 15.71; H86 4.95 7.42 15.03; H87 4.29 7.93 16.60; H88 4.34 9.08 15.24; H89 0.85 8.36 15.43; H90 2.11 9.59 15.36; H91 1.98 8.55 16.80", "the settled product": "Mo49 3.61 5.14 12.49; Mo50 2.72 7.69 12.74; Mo51 1.84 10.27 12.60; Mo52 4.56 2.59 12.66; Mo61 0.92 5.15 12.74; Mo63 2.72 0.00 12.61; Si65 3.02 5.57 15.37; C66 4.38 4.60 14.50; H67 5.35 5.00 14.89; H68 4.34 3.56 14.90; H69 4.19 0.91 13.72; C70 3.27 5.41 17.23; H71 2.54 5.93 17.85; H72 4.26 5.77 17.51; H73 3.25 4.35 17.52; C74 0.26 5.45 15.84; N75 1.38 4.87 15.06; C76 1.43 3.43 15.42; H77 0.07 6.48 15.54; H78 -0.64 4.88 15.63; H79 0.47 5.40 16.92; H80 1.63 3.28 16.49; H81 2.23 2.91 14.87; H82 0.47 2.96 15.18; C83 4.53 7.78 15.40; N84 3.15 7.36 15.04; C85 2.24 8.23 15.83; H86 5.28 7.19 14.85; H87 4.74 7.65 16.47; H88 4.65 8.84 15.15; H89 1.20 8.06 15.54; H90 2.48 9.27 15.61; H91 2.36 8.06 16.91"}}, {"sort": "scission of its Si–NMe₂ bond", "equation": "SiMe₂(NMe₂)₂ → SiMe₂(NMe₂)* + NMe₂*", "reacting_bonds": {"where_the_path's_search_began": "with the molecule's Si brought to a Mo atom bonded to ten Mo, and its N to a Mo atom bonded to ten Mo", "bonds_to_break": ["Si65–N84"], "pairs_that_the_search_drew_together": ["Si65–Mo49", "N84–Mo52"]}, "outcome": "One saddle was found on the path.", "doubts": ["Some of these results are doubtful; see the notes after them."], "values": [{"quantity": "barrier, from the bound molecule to the highest saddle", "eV": {"r²SCAN+rVV10": 0.1, "optB88-vdW": 0.09, "rev-vdW-DF2": 0.08, "RPBE": 0.09}, "agreement": "The slab's 3 methods with dispersion span 0.02 eV, about a value near zero."}, {"quantity": "energy of the highest saddle, from the reactants apart", "eV": {"r²SCAN+rVV10": -1.74, "optB88-vdW": -1.37, "rev-vdW-DF2": -1.47, "RPBE": 0.93}, "agreement": "The slab's 3 methods with dispersion agree on the sign, and span 0.37 eV, or 21% of r²SCAN+rVV10's value. RPBE, without dispersion, has the opposite sign to r²SCAN+rVV10."}, {"quantity": "reaction energy with all the products on the surface, from the reactants apart", "eV": {"r²SCAN+rVV10": -2.49, "optB88-vdW": -2.16, "rev-vdW-DF2": -2.21, "RPBE": 0.18}, "agreement": "The slab's 3 methods with dispersion agree on the sign, and span 0.33 eV, or 13% of r²SCAN+rVV10's value. RPBE, without dispersion, has the opposite sign to r²SCAN+rVV10."}], "states": [{"state": "the saddle", "is": "a saddle", "energy_eV": -1.74, "lengths_Å": {"Si65–N84": 2.41, "Si65–Mo49": 2.7, "N84–Mo52": 2.22}, "imaginary_wavenumber_per_cm": 92, "bonded_neighbours_Å": {"Mo49": "N75 2.29, 10 Mo at 2.63 to 3.22, Si65 2.70", "Mo52": "N84 2.22, 10 Mo at 2.63 to 3.21, Si65 2.72", "Si65": "N75 1.89, C66 1.90, C70 1.90, Mo49 2.70, Mo52 2.72", "N84": "C85 1.44, C83 1.44, Mo52 2.22"}, "bader_charges_e": {"Mo49": 0.23, "Mo52": 0.3, "Si65": 2.01, "N84": -1.2, "sum over the atoms from the gas": -0.87}, "work_function_eV": 3.39, "dipole_e_Å": 0.89, "other_bonds_since_the_reactants": "Mo49–N75, Mo56–C85 and Mo56–H90 formed"}, {"state": "the path's end", "is": "a minimum", "energy_eV": -2.49, "lengths_Å": {"Si65–N84": 3.15, "Si65–Mo49": 2.74, "N84–Mo52": 2.33}, "bonded_neighbours_Å": {"Mo49": "N75 2.28, 10 Mo at 2.71 to 3.17, Si65 2.74", "Mo52": "N84 2.33, Si65 2.61, 10 Mo at 2.69 to 3.25", "Si65": "N75 1.86, C70 1.90, C66 1.91, Mo52 2.61, Mo49 2.74, Mo64 2.94", "N84": "C83 1.47, C85 1.47, Mo51 2.13, Mo52 2.33"}, "bader_charges_e": {"Mo49": 0.22, "Mo52": 0.31, "Si65": 1.84, "N84": -1.15, "sum over the atoms from the gas": -0.99}, "work_function_eV": 3.39, "dipole_e_Å": 0.89, "other_bonds_since_the_reactants": "Mo49–N75, Mo51–N84, Mo52–Si65 and Mo64–Si65 formed"}], "notes_on_the_results": {"doubts": ["In the saddle the molecule comes within 2.8 Å of its periodic image, so the values are those of a crowded layer."]}}], "rates": {"about": "Rates are by transition-state theory, from each named method's energies on r²SCAN+rVV10's structures, with a value for each temperature. The spread is the range of the methods' logarithms. rev-vdW-DF2 and optB88-vdW are close kin, so their agreement shows little. Gases are ideal, with their translation, rigid rotation, symmetry number and spin. Calculated vibrations are r²SCAN+rVV10's harmonic ones, of the whole molecule and of the surface's light atoms that it engages. A small imaginary one counts as real, and any under 50 cm⁻¹ is raised to that. Estimated vibrations come from a rule of ours, which turns a gas's rigid motions into soft vibrations and is fitted to calculated ones, so their prefactors are only typical ones. On 919 calculated states, most of them outside that fit, it misses the free energy's thermal part by 12% on average (about 13-fold in a rate at 280 °C), and by far more with bulky ligands, so it's shifted to match a like calculated state where there is one. Every site is taken to cover 0.2 nm², to match the calculated one, to ignore its neighbours and to trap each molecule that strikes it while it's empty. Desorption follows from that by detailed balance. “At once” marks a constant over kT/h, about 10¹³ s⁻¹, where this theory fails and no spread is given. A reaction's rate is how fast an unreacted site is converted for good, if that were its only reaction. A product can fall back until its by-product leaves, or until a further step uses it up, which is assumed to take a second. Only the time that a site spends unreacted is counted, so a rate can exceed that step's. An H atom that splits off an arriving molecule on a metal is assumed not to return. The rate includes the wait for a molecule, so it can't exceed the collisions, and methods that all reach that limit may still differ on the barrier. Tunnelling, other conformers and a weakly bound molecule's free gliding are left out, so the spread isn't the whole error. These are single steps on an ideal face, and not rates of growth.", "celsius": [150, 250, 350, 450], "gas_pressure_Pa": 10, "log10_collisions_with_a_site_per_second": [4.3, 4.3, 4.2, 4.2], "the_whole_molecule": {"vibrations": "calculated", "entropy_of_adsorption_J_per_mol_K_at_250_C_and_1_bar": -256, "desorption": {"log10_prefactor_per_second_at_250_C": 21.4, "arrhenius_activation_energy_eV_at_250_C": {"r²SCAN+rVV10": 1.86, "rev-vdW-DF2": 1.58, "optB88-vdW": 1.49}, "log10_rate_constant_per_second": {"r²SCAN+rVV10": [-0.8, 3.5, 6.3, 8.4], "rev-vdW-DF2": [2.6, 6.2, 8.7, 10.4], "optB88-vdW": [3.7, 7.1, 9.4, 11.0], "spread": [4.5, 3.6, 3.1, 2.6]}}, "log10_share_of_sites_taken_if_it_did_not_react": {"r²SCAN+rVV10": [0.0, -0.1, -2.1, -4.2], "rev-vdW-DF2": [0.0, -2.0, -4.4, -6.2], "optB88-vdW": [-0.1, -2.8, -5.1, -6.8], "spread": [0.1, 2.7, 3.0, 2.6]}}, "reactions": [{"equation": "SiMe₂(NMe₂)₂ → C₆H₁₇N₂Si* + H*, by C–H scission", "note": "By r²SCAN+rVV10 at 450 °C its H could return within a second, so its rate holds only if that H is carried off.", "vibrations": "calculated and estimated", "over_its_transition_state_from_the_bound_molecule": {"log10_prefactor_per_second_at_250_C": 13.2, "arrhenius_activation_energy_eV_at_250_C": {"r²SCAN+rVV10": 0.27, "rev-vdW-DF2": 0.23, "optB88-vdW": 0.19}, "log10_rate_constant_per_second": {"r²SCAN+rVV10": [10.0, 10.6, 11.0, 11.3], "rev-vdW-DF2": [10.4, 11.0, 11.3, 11.6], "optB88-vdW": [10.9, 11.4, 11.7, 11.9], "spread": [0.9, 0.8, 0.7, 0.6]}}, "log10_reverse_rate_constant_per_second": {"r²SCAN+rVV10": [-2.2, 0.6, 2.5, 3.9], "rev-vdW-DF2": [-0.9, 1.6, 3.4, 4.7], "optB88-vdW": [-0.8, 1.8, 3.5, 4.7], "spread": [1.4, 1.2, 1.0, 0.8]}, "log10_chance_that_a_colliding_molecule_reacts_before_it_leaves": {"r²SCAN+rVV10": [0.0, 0.0, 0.0, 0.0], "rev-vdW-DF2": [0.0, 0.0, 0.0, 0.0], "optB88-vdW": [0.0, 0.0, 0.0, -0.1], "spread": [0.0, 0.0, 0.0, 0.1]}, "log10_rate_per_site_per_second_if_it_were_the_only_reaction": {"r²SCAN+rVV10": [4.3, 4.3, 4.2, 4.2], "rev-vdW-DF2": [4.3, 4.3, 4.2, 4.2], "optB88-vdW": [4.3, 4.3, 4.2, 4.2], "spread": [0.0, 0.0, 0.0, 0.0]}}, {"equation": "SiMe₂(NMe₂)₂ → SiMe₂(NMe₂)* + NMe₂*", "note": "By r²SCAN+rVV10 at 350 °C its product mostly falls back, so its rate rests on the assumed further step, and would be higher if that is quicker, as when its parts move apart on the metal or one of them desorbs.", "vibrations": "calculated", "over_its_transition_state_from_the_bound_molecule": {"log10_prefactor_per_second_at_250_C": 13.3, "log10_rate_constant_per_second": {"r²SCAN+rVV10": [12.4, 12.6, 12.7, 12.8], "rev-vdW-DF2": [12.6, 12.7, 12.8, 12.9], "optB88-vdW": [12.6, 12.7, 12.8, 12.9], "spread": [0.2, 0.1, 0.1, 0.1]}}, "log10_rate_per_site_per_second_if_it_were_the_only_reaction": {"r²SCAN+rVV10": [4.3, 4.3, 3.5, 0.9], "rev-vdW-DF2": [4.3, 4.2, 1.3, -1.1], "optB88-vdW": [4.3, 4.0, 0.9, -1.5], "spread": [0.0, 0.3, 2.6, 2.4]}}]}, "notes_on_the_results": {"doubts": ["The bound molecule comes within 3.0 Å of its periodic image, so its energy includes that contact."]}, "run_times": ["placing of the adsorbate's starts, by geometry alone: 3 s on 4 vCPUs (AMD EPYC).", "relaxations with a learned potential, and not DFT, 2 runs (91 atoms): 1 to 41 s each on one shared H100.", "anneals by molecular dynamics, and relaxations with a learned potential, and not DFT, 3 runs (91 atoms): 40 to 58 s each on one shared H100.", "search for poses with the learned potential PET-MAD-S 1.6.0 and D3 (91 atoms): 981 s on 16 vCPUs (AMD EPYC).", "r²SCAN+rVV10 relaxation, with the learned potential PET-MAD choosing the steps, 8 runs (64 to 91 atoms): 118 to 353 s each on 16 vCPUs (AMD EPYC).", "r²SCAN+rVV10 single point, with a search for lower electronic states, 9 runs (64 to 91 atoms): 552 to 834 s each on 16 vCPUs (AMD EPYC).", "r²SCAN+rVV10 relaxation of a molecule in the DFT code, with the learned potential PET-MAD choosing the steps (27 atoms): 34 s on 8 vCPUs (AMD EPYC).", "r²SCAN+rVV10 single point of a molecule in the DFT code, with a search for lower electronic states (27 atoms): 32 s on 8 vCPUs (AMD EPYC).", "search for the step's paths with the learned potential PET-MAD and D3(BJ), 2 runs (91 atoms): 2,068 to 2,729 s each on 16 vCPUs (AMD EPYC).", "r²SCAN+rVV10 search for saddles and their ends in the DFT code, with the learned potential PET-MAD choosing the steps, 2 runs (91 atoms): 1,653 to 3,006 s each on 16 vCPUs (AMD EPYC).", "rev-vdW-DF2 single point of a molecule in the DFT code, with a search for lower electronic states (27 atoms): 26 s on 8 vCPUs (AMD EPYC).", "optB88-vdW single point of a molecule in the DFT code, with a search for lower electronic states (27 atoms): 21 s on 8 vCPUs (AMD EPYC).", "RPBE single point of a molecule in the DFT code, with a search for lower electronic states (27 atoms): 14 s on 8 vCPUs (AMD EPYC).", "rev-vdW-DF2 single point, with a search for lower electronic states, 2 runs (64 to 91 atoms): 306 to 342 s each on 16 vCPUs (AMD EPYC).", "optB88-vdW single point, with a search for lower electronic states, 2 runs (64 to 91 atoms): 237 to 316 s each on 16 vCPUs (AMD EPYC).", "RPBE single point, with a search for lower electronic states, 2 runs (64 to 91 atoms): 231 to 278 s each on 16 vCPUs (AMD EPYC).", "rev-vdW-DF2 single points on 3 structures in the DFT code, with a search for lower electronic states, 2 runs (91 atoms): 896 to 930 s each on 16 vCPUs (AMD EPYC).", "optB88-vdW single points on 3 structures in the DFT code, with a search for lower electronic states, 2 runs (91 atoms): 874 to 890 s each on 16 vCPUs (AMD EPYC).", "RPBE single points on 3 structures in the DFT code, with a search for lower electronic states, 2 runs (91 atoms): 861 to 1,075 s each on 16 vCPUs (AMD EPYC).", "r²SCAN+rVV10 force constants by finite differences in the DFT code, 8 runs (91 atoms): 3,178 to 4,999 s each on 16 vCPUs (AMD EPYC).", "r²SCAN+rVV10 force constants by finite differences in the DFT code (27 atoms): 1,306 s on 8 vCPUs (AMD EPYC)."]}